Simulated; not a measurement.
{"material": "amorphous B₅₅Si₂₈H₁₇ at 1.849 g/cm³", "nominal_atomic_percent": {"B": 55.0, "H": 17.0, "Si": 28.0}, "how_its_cells_were_made": "Learned potentials (NEPs) cooled 6 melts of about 112 atoms (starting temperature 2100 to 2300 K) at 4.7 to 18 K/ps, at the stated density. Of several coolings of each, the amorphous one of lowest energy was annealed by the learned potential PET-MAD. The amorphous ones were 6 from NEP89. VASP, in r²SCAN+rVV10 without spin, then relaxed each glass's atoms at 0 K. Springs hindered gas molecules from forming while it was hot. The density is an input. So fast a quench leaves far more dangling bonds than a real film has, and the composition may really crystallise or unmix.", "cells": 6, "density": {"method": "It's an input.", "g_per_cm3": 1.85}, "pressure": {"method": "The static pressure at that density, in r²SCAN+rVV10 by our DFT code.", "known_error": "It was within 1.5 GPa of VASP's in 19 films. It depends on the quench, and isn't a prediction of a deposited film's stress.", "gpa": -2.3}, "thermal_conductivity": {"method": "Calculated by the harmonic theory of Allen and Feldman, in r²SCAN+rVV10 without spin, by our plane-wave PAW DFT code. That relaxed each cell's atoms again at its volume, to 0.003 eV/Å, and found its force constants by perturbation theory, at 500 eV and the k-point (¼, ¼, ¼). They were interpolated to 4×4×4 wavevectors, with the long-ranged forces of the Born charges. Those forces are left out in cells 1, 2, 4, 5 and 6, where the filled and empty levels at that k-point, which may be a defect's, lie within 0.5 eV, and the levels there are smeared by 0.05 eV. A mode's diffusivity sums its couplings to the others by the heat flux, and we gave that sum's delta function a Gaussian's standard deviation of 1.7 to 1.8 meV, which is four spacings of the lower half of the modes. The modes have Bose–Einstein statistics, and the structure is frozen at every temperature. Anharmonicity, the long free paths of sound waves, any electrons' heat and a film's interfaces are left out.", "known_error": "It failed its check, and can read far too low. For 17 films of silicon nitride, silicon and carbon at room temperature, it gave a median 0.7 of the measured value, and 0.4 to 1.0 for eight in ten. It told them apart no better than one constant does. Hydrogenated silicon came out at a third of the measured value, and a bulk diamond-like carbon at under a tenth. Three carbon films read 0.8 to 1.5 at room temperature, and 0.4 to 0.9 at 100 K.", "numerical_tests": "In tests on ten networks' cells, more k-points moved the value at 300 K by 1% or less, and the Born charges' forces by up to 3%. Twice the atoms raised silicon's by 11%. VASP's force constants, with our own sum, agreed within about 1% in one cell.", "cautions": ["Some of these results are doubtful; see the notes after them."], "at_300_k_w_per_m_k": 0.519, "its_standard_error_over_the_cells": 0.01, "by_cell_at_300_k_w_per_m_k": {"1": 0.542, "2": 0.518, "3": 0.547, "4": 0.494, "5": 0.533, "6": 0.478}, "thermal_diffusivity_at_300_k_mm2_per_s": 0.289, "by_temperature_w_per_m_k": {"100 K": 0.275, "150 K": 0.38, "200 K": 0.447, "250 K": 0.49, "300 K": 0.519, "400 K": 0.554, "500 K": 0.573, "600 K": 0.585}, "notes_on_the_results": {"cautions": ["In cells 1, 2, 3 and 5, halving or doubling the Gaussian changes the value at 100 K by 11 to 14%."]}}, "minimum_thermal_conductivity": {"method": "Cahill and Pohl's formula, for comparison, with the speeds of sound from Voigt's averages of VASP's r²SCAN+rVV10 elastic constants. For those a learned potential proposed how the ions follow a strain.", "known_error": "For 17 films, the value at 300 K was a median 0.75 of the measured one, and 0.55 to 1.5 for eight in ten. It told them apart no better than one constant does.", "longitudinal_and_transverse_speeds_km_per_s": [7.69, 4.7], "at_300_k_w_per_m_k": 1.4, "at_high_temperature_w_per_m_k": 1.8}, "thermodynamics": {"method": "Our harmonic sums over the same r²SCAN+rVV10 modes of our DFT code, at constant volume.", "known_error": "They weren't checked against measurements. They leave out anharmonicity, expansion, the glass transition and the configurational entropy.", "heat_capacity_j_per_g_k": {"100 K": 0.257, "150 K": 0.457, "200 K": 0.65, "250 K": 0.824, "300 K": 0.972, "400 K": 1.19, "500 K": 1.33, "600 K": 1.43}, "vibrational_entropy_at_300_k_j_per_k_and_mole_of_atoms": 10.7, "zero_point_energy_mev_per_atom": 124.0}, "vibrations": {"method": "Our sums over the same harmonic r²SCAN+rVV10 modes and Allen–Feldman diffusivities of our DFT code, with the cells pooled. A participation ratio is 1 where all atoms share a mode's energy equally.", "known_error": "They weren't checked against measurements. In four cells of various glasses, VASP's wavenumbers agreed within about 5 cm⁻¹ (root mean square). So small a cell describes the lowest band poorly, and overstates a localised mode's participation ratio.", "columns": ["per cent of the modes", "their mean diffusivity in mm²/s", "per cent of the conductivity at 300 K", "their mean participation ratio at Γ", "per cent of the infrared intensity at Γ, by the Born charges of cell 3"], "by_wavenumber_per_cm": {"0 to 200": [11.0, 0.712, 48.0, 0.24, 3.8], "200 to 400": [20.3, 0.365, 40.2, 0.29, 7.7], "400 to 600": [19.8, 0.106, 8.9, 0.23, 12.9], "600 to 800": [20.2, 0.035, 1.9, 0.17, 10.2], "800 to 1000": [20.3, 0.028, 1.0, 0.13, 7.5], "1000 to 1200": [2.8, 0.009, 0.0, 0.06, 2.4], "1600 to 1800": [0.1, 0.0, 0.0, 0.01, 0.0], "1800 to 2000": [0.2, 0.013, 0.0, 0.01, 41.5], "2000 to 2200": [0.4, 0.008, 0.0, 0.01, 0.0], "2200 to 2400": [0.1, 0.0, 0.0, 0.01, 0.0], "2400 to 2600": [2.4, 0.002, 0.0, 0.01, 9.6], "2600 to 2800": [2.3, 0.003, 0.0, 0.02, 4.3]}}, "run_times": ["r²SCAN+rVV10 relaxation, perturbation theory and Allen–Feldman sums in our DFT code, 5 runs (111 to 114 atoms): 490 to 585 s each on 16 vCPUs (AMD EPYC).", "r²SCAN+rVV10 relaxation, perturbation theory with a field and Allen–Feldman sums in our DFT code (111 atoms): 679 s on 16 vCPUs (AMD EPYC)."]}